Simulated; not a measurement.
{"formula": "PbO", "space_group": "Cmcm", "property": "Bader charges", "method": {"name": "r²SCAN+rVV10, with Bader's analysis of the density", "program": "our DFT code", "known_error": "In our tests on over 100 crystals, our DFT code's and VASP's mean charges of an element differed by 0.01 e in the median, and by about 0.3 e at most, in perchlorates, where our DFT code's match a calculation with all the electrons."}, "notes": ["A Bader charge is not an oxidation state: in a salt it's usually smaller, and in an alloy it also counts how the atoms share the space.", "Our own script averages the atoms' charges, and gives any maximum of the density on a bond between two like atoms of a non-metal or metalloid to those atoms.", "The values leave out spin–orbit coupling.", "The remaining notes are on the crystal's structure and ground state.", "The gap in r²SCAN+rVV10 is typically 20 to 30% too narrow, by our tests.", "With spin–orbit coupling a gap in r²SCAN+rVV10 is usually too narrow, so it needn't be nearer the real one than the gap without."], "caution": "The crystal's structure or ground state is in some doubt; see the notes after the results.", "structure": {"cell": {"a": 3.471, "b": 12.591, "c": 3.497}, "sites": [["Pb", "4c", 0, 0.14, 0.25], ["O", "4c", 0, 0.3162, 0.25]], "relaxed_in": "r²SCAN+rVV10", "starting_structure": "a calculated one from the Open Quantum Materials Database"}, "values": {"mean_charges_e": {"Pb": 1.24, "O": -1.24}, "mean_basin_volumes_Å3": {"Pb": 24.5, "O": 13.7}}, "ground_state": {"method": "r²SCAN+rVV10", "program": "our DFT code", "energy_above_hull_meV_per_atom": 53, "magnetic_order": "none"}, "notes_on_the_results": {"notes": ["The remaining notes are on the crystal's structure and ground state.", "The crystal lies 53 meV per atom above another structure of this formula, a measured one (COD 9012701) in space group P4/nmm."]}, "run_times": {"this_property": ["Our DFT code, r²SCAN+rVV10 single point with Bader charges (4 atoms, 540 k-points): 7 s on 4 vCPUs (AMD EPYC)."]}}